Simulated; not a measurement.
{"material": "amorphous Ge₄₄Te₅₆ oxide", "family": "optical oxide films and glasses", "design": {"base": "Te", "second": "Ge", "second_percent": 44, "third": null, "third_percent": 0, "fourth": null, "fourth_percent": 0}, "nominal_atomic_percent": {"Ge": 14.67, "O": 66.67, "Te": 18.67}, "method": "The learned potential PET-MAD-S 1.6 cooled 6 melts of about 102 atoms (starting temperature 3100 to 3300 K) at 68 to 73 K/ps, with its pressure corrected to DFT's, to 45% of their starting temperature, and then to 300 K in a few ps. r²SCAN+rVV10 then relaxed each glass's atoms and volume at 0 K. Springs kept the hot anions from pairing. So fast a quench leaves more disorder than a real glass has, and the composition may really crystallise or unmix. VASP then calculated the cells in r²SCAN+rVV10 at one k-point, without spin. A cell counts as relaxed if no force is over 0.15 eV/Å. A learned potential proposes how the ions follow a strain or a field, and directions in which it slides are pinned. That can leave one cell's modulus a fifth too high. The moduli are Voigt's averages, an upper bound. Neighbours are counted within 1.32 times the cation's usual distance to its three nearest anions, and their means are over the cations. The mean bond length averages each kind of bond's median. The formation energy is from the elements' crystals and molecules, whose runs had their own cutoff and k-meshes, with no correction. The electrons' responses are plain r²SCAN's. The spectrum is of independent electrons on a finer mesh, with the empty bands raised by HSE06's shift. Tauc's line is fitted where α is 30,000 to 200,000 per cm, and no gap is given where it ends well below the cells' lowest transitions. The index is at 633 nm, from ε∞ in a finite field, with that spectrum's dispersion.", "check_against_measurements": {"summary": "Against measurements on dense films and bulk glasses of oxides and oxynitrides, this method's mean error, and its root-mean-square error in a change, were: density 1% low and 5% (45 cases); Young's modulus 18% low and 21% (29 cases); index 1% high and 3% (34 cases); dielectric constant κ 3% low and 37% (76 cases); Tauc gap 13% low and 23% (31 cases, and 1 with no value). Over amorphous materials of all sorts, they were 1% high and 2% for 50 bond lengths, and 1% high and 13% for 53 coordination numbers. No formation energy or thermal conductivity was compared.", "properties": {"density": {"bar": "met", "least_change_taken_as_resolved": "12%"}, "Young's modulus": {"bar": "missed, with an error in a change of 21% (23% among films), against a bar of 11% and 64% for predicting no change", "least_change_taken_as_resolved": "26%"}, "refractive index": {"bar": "missed, with an error in a change of 4.1% among films, against a bar of 3.5% and 19% for predicting no change", "least_change_taken_as_resolved": "7%"}, "dielectric constant κ": {"bar": "missed, with an error in a change of 37% (45% among films), against a bar of 15% and 90% for predicting no change", "least_change_taken_as_resolved": "57%"}, "Tauc gap": {"bar": "missed, with an error in a change of 23%, against a bar of 9% and 39% for predicting no change", "least_change_taken_as_resolved": "26%"}, "mean bond length": {"bar": "missed, with an error in a change of 2.7% among films, against a bar of 2% and 22% for predicting no change", "least_change_taken_as_resolved": "4%"}, "mean coordination number": {"bar": "missed, with an error in a change of 13% (15% among films), against a bar of 10% and 69% for predicting no change", "least_change_taken_as_resolved": "17%"}}}, "density_g_per_cm3": {"mean": 5.057, "standard_error": 0.054, "cells": 6}, "youngs_modulus_gpa": {"mean": 52.557, "standard_error": 3.37, "cells": 6}, "refractive_index": {"mean": 1.997, "standard_error": 0.023, "cells": 4}, "static_dielectric_constant": {"mean": 14.841, "standard_error": 1.564, "cells": 4}, "tauc_gap_ev": {"mean": 3.919, "standard_error": 0.027, "cells": 4}, "mean_coordination": {"mean": 4.172, "standard_error": 0.016, "cells": 6}, "mean_bond_length_angstrom": {"mean": 1.871, "standard_error": 0.003, "cells": 6}, "formation_energy_ev_per_atom": {"mean": -1.365, "standard_error": 0.003, "cells": 6}, "reuss_lower_bound_on_youngs_modulus_gpa": 45.128, "neighbours": {"Ge": {"O": {"number": 4.333, "median_distance_angstrom": 1.771}}, "O": {"Ge": {"number": 0.956, "median_distance_angstrom": 1.771}, "Te": {"number": 1.13, "median_distance_angstrom": 1.957}}, "Te": {"O": {"number": 4.044, "median_distance_angstrom": 1.957}}}, "spectrum": {"note": "Near and below the gap it includes the defect states that so fast a quench leaves.", "photon_energy_ev": [2.9, 3.4, 3.9, 4.4, 4.9, 5.4, 5.9, 6.4, 6.9], "epsilon_2": [0.0, 0.0, 0.022, 0.396, 1.372, 2.544, 3.687, 4.267, 4.366]}, "notes_on_the_results": {"remarks": ["HSE06's highest filled and lowest empty levels at Γ, which may be a defect's, lie 3.84, 4.23, 4.15, 4.12 eV apart in the cells. It puts the six levels on each side of the gap 0.93 eV further apart, on average, than r²SCAN does.", "Tauc's line is fitted to the cells' mean r²SCAN spectrum of independent electrons, raised by that much, where α is 30,000 to 200,000 cm⁻¹. α first reaches 10,000 cm⁻¹ at 4.15 eV and 100,000 cm⁻¹ at 4.75 eV.", "The cells' own indices are 2.050, 2.002, 1.940, 1.992, and those cells' mean density is 5.031 g/cm³."]}, "run_times": ["melt and quench on the learned potential PET-MAD-S 1.6 (with VASP's single points, to correct its pressure), 6 runs (102 atoms): 8,088 to 11,923 s each on 4 vCPUs (AMD EPYC).", "r²SCAN+rVV10 relaxation in VASP, 6 runs (102 atoms): 721 to 1,870 s each on 16 vCPUs (AMD EPYC, Intel Xeon).", "r²SCAN response to a field in VASP, 4 runs (102 atoms): 2,164 to 2,765 s each on 16 vCPUs (AMD EPYC).", "r²SCAN+rVV10 force constants in VASP, 4 runs (102 atoms): 874 to 1,802 s each on 16 vCPUs (AMD EPYC, Intel Xeon).", "r²SCAN+rVV10 elastic constants in VASP, 6 runs (102 atoms): 2,130 to 4,126 s each on 16 vCPUs (AMD EPYC).", "HSE06 levels in VASP, 4 runs (102 atoms): 260 to 365 s each on 16 vCPUs (AMD EPYC, Intel Xeon).", "r²SCAN optical spectrum in VASP, 4 runs (102 atoms): 451 to 1,703 s each on 16 vCPUs (AMD EPYC, Intel Xeon).", "r²SCAN response to a field in VASP (again, by damped steps, as the Born charges had missed their sum rule) (102 atoms): 5,111 s on 16 vCPUs (AMD EPYC)."]}